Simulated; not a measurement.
{"formula": "C14H16CdN2O6", "space_group": "P2_1/c", "property": "electric field gradients and quadrupole couplings", "method": {"name": "r²SCAN+rVV10", "program": "dft", "known_error": "In our tests on 74 crystals, 83 quadrupole couplings of various elements lay typically 10% from the measured ones, and within 25% four times in five, though small ones can be far off."}, "notes": ["The gradients are for atoms at rest. Vzz is the tensor's principal value of largest size. A coupling is the size of eQVzz/h, for the isotope's tabulated quadrupole moment Q (Stone, IAEA, INDC(NDS)-0833, 2021). A site's number counts its element's sites in the structure's order.", "Our tests had no ²H, and no ¹⁴N in a molecule. Where water or a CH₃, NH₃ or NH₄ group turns, a measured coupling is an average, and can be far smaller.", "The remaining notes are on the crystal's structure and ground state.", "The gap in r²SCAN+rVV10 is typically 20 to 30% too narrow, by our tests."], "caution": "Some of these results are doubtful; see the notes after them.", "values": {"sites": {"N": {"Vzz_1e21_V_per_m2": -7.41, "asymmetry": 0.23, "Vzz_axis": "at 59° to its shortest bond (to C)", "isotope": "14N", "quadrupole_coupling_size_MHz": 3.66, "highest_NQR_line_MHz": 2.96}, "H1": {"Vzz_1e21_V_per_m2": 3.76, "asymmetry": 0.06, "isotope": "2H", "quadrupole_coupling_size_MHz": 0.26, "highest_NQR_line_MHz": 0.199}, "H2": {"Vzz_1e21_V_per_m2": 2.99, "asymmetry": 0.11, "isotope": "2H", "quadrupole_coupling_size_MHz": 0.207, "highest_NQR_line_MHz": 0.161}, "H3": {"Vzz_1e21_V_per_m2": 2.66, "asymmetry": 0.02, "isotope": "2H", "quadrupole_coupling_size_MHz": 0.184, "highest_NQR_line_MHz": 0.139}, "H4": {"Vzz_1e21_V_per_m2": 2.82, "asymmetry": 0.07, "isotope": "2H", "quadrupole_coupling_size_MHz": 0.195, "highest_NQR_line_MHz": 0.15}, "H5": {"Vzz_1e21_V_per_m2": 2.77, "asymmetry": 0.04, "isotope": "2H", "quadrupole_coupling_size_MHz": 0.191, "highest_NQR_line_MHz": 0.145}, "H6": {"Vzz_1e21_V_per_m2": 2.73, "asymmetry": 0.05, "isotope": "2H", "quadrupole_coupling_size_MHz": 0.189, "highest_NQR_line_MHz": 0.144}, "H7": {"Vzz_1e21_V_per_m2": 2.78, "asymmetry": 0.09, "isotope": "2H", "quadrupole_coupling_size_MHz": 0.192, "highest_NQR_line_MHz": 0.148}, "H8": {"Vzz_1e21_V_per_m2": 2.88, "asymmetry": 0.05, "isotope": "2H", "quadrupole_coupling_size_MHz": 0.199, "highest_NQR_line_MHz": 0.152}, "Cd": {"Vzz_1e21_V_per_m2": -5.1, "asymmetry": 0.67}, "C1": {"Vzz_1e21_V_per_m2": 3.86, "asymmetry": 0.25}, "C2": {"Vzz_1e21_V_per_m2": -0.85, "asymmetry": 0.69}, "C3": {"Vzz_1e21_V_per_m2": 3.03, "asymmetry": 0.76}, "C4": {"Vzz_1e21_V_per_m2": 3.97, "asymmetry": 0.15}, "C5": {"Vzz_1e21_V_per_m2": 2.84, "asymmetry": 0.39}, "C6": {"Vzz_1e21_V_per_m2": 2.68, "asymmetry": 0.76}, "C7": {"Vzz_1e21_V_per_m2": 3.0, "asymmetry": 0.13}, "O1": {"Vzz_1e21_V_per_m2": -12.1, "asymmetry": 0.92, "isotope": "17O", "quadrupole_coupling_size_MHz": 7.48, "highest_NQR_line_MHz": 2.01}, "O2": {"Vzz_1e21_V_per_m2": -12.6, "asymmetry": 0.57, "isotope": "17O", "quadrupole_coupling_size_MHz": 7.8, "highest_NQR_line_MHz": 2.21}, "O3": {"Vzz_1e21_V_per_m2": -12.1, "asymmetry": 0.62, "isotope": "17O", "quadrupole_coupling_size_MHz": 7.48, "highest_NQR_line_MHz": 2.11}}}, "structure": {"cell": {"a": 9.311, "b": 8.583, "c": 10.995, "beta": 124.15}, "sites": [["N", "4e", 0.2753, 0.0642, 0.0589], ["H", "4e", 0.023, 0.1495, 0.2214], ["H", "4e", 0.0963, 0.5162, 0.8029], ["H", "4e", 0.1795, 0.0513, 0.6412], ["H", "4e", 0.1687, 0.1709, 0.8582], ["H", "4e", 0.2781, 0.7035, 0.3427], ["H", "4e", 0.2987, 0.0398, 0.5614], ["H", "4e", 0.4015, 0.537, 0.7638], ["H", "4e", 0.4511, 0.2297, 0.415], ["Cd", "2a", 0, 0, 0], ["C", "4e", 0.141, 0.6611, 0.0281], ["C", "4e", 0.2591, 0.5263, 0.1227], ["C", "4e", 0.2885, 0.1477, 0.9632], ["C", "4e", 0.4034, 0.6644, 0.3698], ["C", "4e", 0.4154, 0.5761, 0.2689], ["C", "4e", 0.4197, 0.0305, 0.1899], ["C", "4e", 0.4468, 0.2018, -0.0043], ["O", "4e", 0.1012, 0.0635, 0.2402], ["O", "4e", 0.0961, 0.6698, 0.8966], ["O", "4e", 0.094, 0.7464, 0.5881]], "relaxed_in": "r²SCAN+rVV10", "starting_structure": "a measured one from the Crystallography Open Database"}, "ground_state": {"method": "r²SCAN+rVV10", "program": "dft", "energy_above_hull_meV_per_atom": 144, "magnetic_order": "none"}, "notes_on_the_results": {"notes": ["By Löwdin's projections, N's p orbital along the axis of Vzz holds 1.60 electrons, and the two across it 1.18 each on average. These counts move charge from anions to cations, so they compare only between sites with like neighbours, and to about 0.03 electron. In our tests such counts followed large changes of a gradient, but not always those of about 10%.", "Where the asymmetry is near 1, Vzz's sign and axis say little."]}, "run_times": {"this_property": ["r²SCAN+rVV10 single point with electric field gradients (78 atoms, 60 k-points): 31 s on 16 vCPUs (AMD EPYC).", "r²SCAN+rVV10 single point (78 atoms, 60 k-points): 52 s on 16 vCPUs (AMD EPYC).", "Together these used 22 vCPU-minutes."]}}